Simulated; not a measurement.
{"material": "A free film of α (corundum, R-3c) Al2O3 with (11-20) faces, 6 layers of cations thick, with its lattice free, bare", "series": ["A free film of α (corundum, R-3c) Al2O3 with (11-20) faces, 6 layers of cations thick, bare. What changes is the strain."], "method": "Plane-wave PAW DFT in VASP 6.6.1, with static nuclei and a 600 eV cutoff, on a neutral periodic film of Al24O36 with 14 Å of vacuum and a dipole correction. It was cut from the crystal's r²SCAN+rVV10 structure (indexed on a cell of 4.750, 4.750 and 12.963 Å at 90.0°, 90.0° and 120.0°), with a face of 5.118 × 6.982 Å at 84.2°. Energies are on a 2×2 k-mesh that is shifted off Γ. Levels are on a 4×2 one with Γ, which can miss a band's edge, and so are HSE06's energies, as differences from r²SCAN+rVV10's. One-shot HSE06 is HSE06's energy and levels on r²SCAN+rVV10's orbitals, without self-consistency. There is no vibrational energy, substrate or electrode. It began as the film that was found at that lattice with the help of the learned potential PET-MAD, whose search is in its own record, and r²SCAN+rVV10 then relaxed its atoms and its face's cell, with steps from PET-MAD. Areas are those before that, and its bonds are compared with the crystal's with that strain undone. Every atom was free, with no symmetry. The other functionals' values are single points on that structure and on its crystal's. By our own marks, a film keeps its phase if at most a twentieth of its middle layers' bonds break, as few are new, and as vectors they lie within 0.35 Å of the crystal's on average. A bond that moves by over 1.2 Å counts as broken.", "known_errors": ["r²SCAN+rVV10's bare surface energies, as means over Wulff shapes, against 17 measured on oxides, nearly all by calorimetry on powders: 28% off on average (our mark is 25%), and 7 are too large in size; the changes between them are 79% off (mark 50%), and 37 of 49 go the right way. This missed our marks. The measurements disagree too: monoclinic ZrO2 has 3.45 J/m² by its heat of solution (Radha et al., 2009), and 1.93 by that of adsorbing water (Drazin and Castro, 2015).", "r²SCAN+rVV10's shifts of the outer atoms, against 18 from diffraction on TiO2, Al2O3, MgO and ZnO: 64% off on average (our mark is 40%), and 12 are too large in size; 16 of 18 have the right sign. This missed our marks.", "The crystals' ionisation energies in HSE06, one-shot or self-consistent, against 9 from photoemission on oxides and GaN: 7% off on average (our mark is 10%), and 3 are too large in size; the changes between them are 71% off (mark 50%), and 24 of 27 go the right way. This missed our marks.", "A search with twice the effort, from another seed, found a lower form, by over 0.02 J/m², in 0 of 40 bare films that keep their phase. The largest gain was 0.00 J/m², or 0% of their mean surface energy.", "The records give the forms so found, but a film with no such start may have missed as much.", "In PBEsol, Quantum ESPRESSO's energies for each area differ from VASP's by 1.1% on average, in 82 of our bare films.", "On average over the 27 of our bare Al2O3 films that had both, one-shot HSE06 differs from self-consistent HSE06 by 0.2% in the energy for each area, +0.06 eV (+0.8%) in the ionisation energy and -0.01 eV (-0.2%) in the gap."], "thickness_at_the_crystal's_density_nm": 1.42, "r²SCAN+rVV10_phase": "Of the 72 bonds that its middle has as cut, it has broken 0, and it has made 0 new. As vectors they lie 0.03 Å from the crystal's. The coordination there is 5.8. So it keeps its phase.", "energies": {"about": "The film's energy over that of its crystal, for the area of its two faces, so it's their mean.", "surface_energy_J_per_m2": {"r²SCAN+rVV10": 2.509, "r²SCAN": 2.27, "PBEsol": 2.153, "LDA": 2.375, "one-shot HSE06": 2.104, "spread_as_percent_of_the_main_value": 16}, "the_compound's_usual_phase": "α (corundum, R-3c)", "the_film's_energy_over_that_phase's_crystal_meV_per_cation": {"r²SCAN+rVV10": 463.8, "r²SCAN": 419.6, "PBEsol": 398.0, "LDA": 439.1, "one-shot HSE06": 389.0}}, "r²SCAN+rVV10_stress": {"principal_strains_percent": [0.35, -1.29], "energy_gained_by_freeing_the_lattice_meV_per_cation": 4.4}, "levels_eV": {"the_top's_vacuum_over_the_bottom's": {"r²SCAN+rVV10": 0.0, "r²SCAN": 0.0, "PBEsol": 0.0, "LDA": 0.0}, "about_the_edges": "Against the vacuum beside each face. The film's own edges are its last filled and first empty levels, wherever in the film they lie. The crystal's edges are those of the bulk, placed by the mean potential at the middle layers' cations, so they leave out surface states and confinement.", "the_film's_own_edges": {"r²SCAN+rVV10": {"top": {"ionisation_energy": 7.3, "electron_affinity": 3.22}, "bottom": {"ionisation_energy": 7.3, "electron_affinity": 3.22}, "gap": 4.08}, "one-shot HSE06": {"top": {"ionisation_energy": 8.14, "electron_affinity": 3.03}, "bottom": {"ionisation_energy": 8.14, "electron_affinity": 3.03}, "gap": 5.11}}, "the_crystal's_edges": {"r²SCAN+rVV10": {"top": {"ionisation_energy": 8.85, "electron_affinity": 1.66}, "bottom": {"ionisation_energy": 8.85, "electron_affinity": 1.66}, "gap": 7.19}, "one-shot HSE06": {"top": {"ionisation_energy": 9.66, "electron_affinity": 1.52}, "bottom": {"ionisation_energy": 9.66, "electron_affinity": 1.52}, "gap": 8.14}}}, "r²SCAN+rVV10_structure": {"about": "Coordinations are Hoppe's effective ones, with their weighted bond lengths. An anion's charge is Bader's, with its hydrogens'. A face's anions are those down to 1.2 Å under its outer layer of cations.", "space_group_within_0.05_A": "P2/c", "its_cut_leaves_two_like_faces": true, "the_crystal": {"coordination": 5.8, "bond_A": 1.899, "bader_charge_e": 2.52, "anions": ["6 O on 4 cations at 1.91 Å, -1.68 e"]}, "layers_of_cations_from_the_top": {"coordination": [4.5, 5.7, 5.8, 5.8, 5.7, 4.5], "bond_A": [1.846, 1.894, 1.894, 1.894, 1.894, 1.846], "bader_charge_e": [2.5, 2.52, 2.52, 2.52, 2.52, 2.5]}, "spacings_between_them_A": [2.367, 2.389, 2.384, 2.389, 2.367], "their_changes_from_the_crystal's_percent": [-0.3, 0.6, 0.4, 0.6, -0.3], "each_face's_anions_and_any_foreign_ones_inside": {"top": ["1 O on 2 cations at 1.72 Å, -1.62 e", "2 O on 3 cations at 1.83 Å, -1.65 e", "3 O on 4 cations at 1.96 Å, -1.68 e"], "bottom": ["1 O on 2 cations at 1.72 Å, -1.62 e", "2 O on 3 cations at 1.83 Å, -1.65 e", "3 O on 4 cations at 1.96 Å, -1.68 e"]}, "cell_A": [[5.132, 0.017, 0.0], [0.735, 6.864, 0.0], [0.0, 0.0, 27.8]], "fractional_positions": {"O": "0.9960 0.7492 0.7479; 0.6389 0.0972 0.7385; 0.3525 0.4011 0.7385; 0.6493 0.5997 0.6919; 0.3421 0.8988 0.6919; 0.9957 0.2492 0.6838; 0.4957 0.2492 0.6584; 0.8451 0.9033 0.6539; 0.1465 0.5951 0.6539; 0.8414 0.4022 0.6029; 0.1501 0.0962 0.6029; 0.4958 0.7492 0.5963; 0.9958 0.7492 0.5760; 0.6501 0.0957 0.5685; 0.3414 0.4027 0.5685; 0.6493 0.5966 0.5168; 0.3422 0.9019 0.5168; 0.9957 0.2492 0.5100; 0.4957 0.2492 0.4900; 0.8422 0.9019 0.4832; 0.1493 0.5966 0.4832; 0.8414 0.4027 0.4315; 0.1501 0.0957 0.4315; 0.4958 0.7492 0.4240; 0.9958 0.7492 0.4037; 0.6501 0.0962 0.3971; 0.3414 0.4022 0.3971; 0.6465 0.5951 0.3462; 0.3451 0.9033 0.3461; 0.9957 0.2492 0.3416; 0.4957 0.2492 0.3162; 0.8421 0.8988 0.3081; 0.1493 0.5997 0.3081; 0.8525 0.4011 0.2615; 0.1389 0.0972 0.2615; 0.4960 0.7492 0.2521", "Al": "0.7350 0.8586 0.7155; 0.2570 0.6398 0.7155; 0.6811 0.3431 0.7125; 0.3103 0.1552 0.7125; 0.7885 0.6492 0.6303; 0.2032 0.8492 0.6303; 0.7935 0.1463 0.6274; 0.1979 0.3521 0.6273; 0.2896 0.6500 0.5430; 0.7020 0.8484 0.5430; 0.6993 0.3509 0.5428; 0.2923 0.1475 0.5428; 0.7923 0.1475 0.4572; 0.1993 0.3509 0.4572; 0.2020 0.8484 0.4571; 0.7896 0.6500 0.4571; 0.6979 0.3521 0.3727; 0.2935 0.1463 0.3726; 0.7032 0.8492 0.3697; 0.2885 0.6492 0.3697; 0.8103 0.1552 0.2876; 0.1811 0.3431 0.2875; 0.7570 0.6398 0.2845; 0.2350 0.8586 0.2845"}}, "run_times": ["a crystal's r²SCAN+rVV10 relaxation in VASP, with steps from PET-MAD (10 atoms): 409 s on 8 vCPUs (AMD EPYC).", "a search of the faces with the learned potential PET-MAD, 2 runs (60 atoms): 154 to 241 s each on 16 vCPUs (AMD EPYC).", "a film's r²SCAN+rVV10 relaxation in VASP, with steps from PET-MAD, 5 runs (60 atoms): 420 to 816 s each on 16 vCPUs (AMD EPYC).", "relaxations with the learned potential PET-MAD (60 atoms): 22 s on 8 vCPUs (Intel Xeon).", "a film's single points in VASP, in r²SCAN+rVV10, r²SCAN, PBEsol and the LDA, with Bader's charges by critic2 (60 atoms): 1,056 s on 16 vCPUs (Intel Xeon).", "a film's one-shot HSE06 single point in VASP, after one in r²SCAN+rVV10 (60 atoms): 843 s on 16 vCPUs (AMD EPYC).", "a crystal's single points in VASP, in r²SCAN+rVV10, r²SCAN, PBEsol and the LDA, with Bader's charges by critic2, 2 runs (10 atoms): 185 to 260 s each on 8 vCPUs (AMD EPYC).", "a crystal's one-shot HSE06 single point in VASP, after one in r²SCAN+rVV10, 2 runs (10 atoms): 212 to 222 s each on 8 vCPUs (AMD EPYC)."]}